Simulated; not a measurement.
{"formula": "BiPdIrO6", "space_group": "P4_2nm", "property": "orbital make-up of the electronic states", "method": {"name": "r²SCAN, with Löwdin's projections of the states", "program": "our DFT code", "known_error": "In our tests on 61 crystals, our DFT code and VASP agreed within 0.05 eV on a centre and 1 point on a share nine times in ten, but another choice of orbitals often changes a share by 10 to 60% of itself, and typically moves a centre by 0.1 eV, or by 0.3 for an early metal's d and 0.7 for a metal's p."}, "notes": ["Our DFT code projects the states on free atoms' orbitals, made orthogonal by Löwdin's method, and our own script averages over energy, so counts and shares are approximate.", "A shell's centre is the mean energy of the middle 80% of its filled states, over all its element's atoms, and its marks are the means around their 10% and 90% points. Its count includes its share of the bonds, so a formally empty shell has one too.", "What a shell has below the lowest energy that is counted, as in the 2s bands of N, O and F, is left out, so its count can be short.", "Energies are from the Fermi level, and states are counted down to −12 eV, or −17 for Bi 6s. A shell may have gaps between its marks, so its centre is a mean and needn't be a level. Weight in a distant band can pull a mark far out, and the centre too.", "Densities of states are of both spins, and are converged to about 5%, except beside narrow peaks and in dips. Those at the Fermi level are averaged over about 0.1 eV, so beside a steep edge they take in its tail.", "The rest of the states lies in shells that aren't named, such as most elements' outer s, or in no orbital, as between the atoms. Most metals' empty p shells aren't projected on, so their neighbours' counts and shares take in part of that weight.", "These states are calculated without spin–orbit coupling, which would split Bi 6p and Ir 5d.", "The remaining notes are on the crystal's structure and ground state.", "Without a U, r²SCAN can turn an insulating oxide or halide with moments into a metal.", "The magnetic orders were compared without spin–orbit coupling, which is strong on Ir, and can change which is lowest.", "r²SCAN can give a metal moments that are too large, or that the real one lacks, and can choose the wrong order."], "caution": "The crystal's structure or ground state is in some doubt; see the notes after the results.", "values": {"filled_shells": {"Bi 6s": {"electrons_per_atom": 1.4, "centre_eV": -9.2, "lower_mark_eV": -11.0, "upper_mark_eV": -1.6}, "Bi 6p": {"electrons_per_atom": 1.1, "centre_eV": -5.63, "lower_mark_eV": -7.8, "upper_mark_eV": -2.1}, "Pd 4d": {"electrons_per_atom": 8.1, "centre_eV": -3.89, "lower_mark_eV": -6.9, "upper_mark_eV": -1.3}, "Ir 5d": {"electrons_per_atom": 6.5, "centre_eV": -4.11, "lower_mark_eV": -7.5, "upper_mark_eV": -0.6}, "O 2p": {"electrons_per_atom": 4.9, "centre_eV": -4.35, "lower_mark_eV": -7.3, "upper_mark_eV": -1.5}}, "states_at_the_fermi_level_per_eV_per_atom": 0.26, "mean_states_per_eV_per_atom_in_ranges_from_the_fermi_level": {"−1.5 to 0 eV": 0.39, "−0.3 to 0 eV": 0.26, "0 to 0.3 eV": 0.27, "0 to 1.5 eV": 0.38}, "shares_at_the_fermi_level_percent": {"O 2p": 39, "Pd 4d": 26, "Ir 5d": 22, "Bi 6s": 3, "Bi 6p": 1, "the rest": 8}, "states_at_the_fermi_level_per_eV_per_atom_of_its_element": {"Bi 6s": 0.08, "Bi 6p": 0.034, "Pd 4d": 0.6, "Ir 5d": 0.51, "O 2p": 0.15}}, "structure": {"cell": {"a": 4.72, "c": 9.807}, "sites": [["Bi", "2a", 0, 0, 0], ["Pd", "2a", 0, 0, 0.3314], ["Ir", "2a", 0, 0, 0.6694], ["O", "4c", 0.1773, 0.1773, 0.5035], ["O", "4c", 0.1948, 0.1948, 0.8233], ["O", "4c", 0.2103, 0.2103, 0.1736]], "relaxed_in": "r²SCAN", "starting_structure": "a calculated one from the Alexandria database"}, "ground_state": {"method": "r²SCAN", "program": "our DFT code", "energy_above_hull_meV_per_atom": 94, "magnetic_order": "ferromagnetic", "kind_of_order_is_decided_in_this_method": false}, "notes_on_the_results": {"notes": ["Within 1.5 eV of the Fermi level the density of states, per eV and atom and averaged over about 0.1 eV, is highest (0.69) at −0.60 eV. It stays above half of that from −0.88 to −0.28 eV. Within 1.5 eV of the Fermi level it is lowest (0.22) at −1.05 eV.", "The remaining notes are on the crystal's structure and ground state.", "The magnetic order is undecided, since the lowest states are too close to rank with confidence."]}, "run_times": {"this_property": ["Our DFT code, r²SCAN single point with density of states (18 atoms, 256 k-points, 1,372-point k-mesh for the density of states, spin-polarised): 3.3 min on 16 vCPUs (Intel Xeon)."]}}